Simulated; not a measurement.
{"material": "amorphous Ge₃₈Se₆₂", "family": "infrared chalcogenide glasses", "design": {"base": "Se", "second": "Ge", "second_percent": 38, "third": null, "third_percent": 0, "fourth": null, "fourth_percent": 0}, "nominal_atomic_percent": {"Ge": 38.0, "Se": 62.0}, "method": "One cell of this glass, which learned potentials quenched from the melt and DFT then relaxed. One cell's values scatter about the glass's. The melts were cooled under a load, which was chosen to bring six trial glasses near their measured densities. So fast a quench leaves more disorder than a real glass has, and the composition may really crystallise or unmix. VASP then calculated the cells in r²SCAN+rVV10 at one k-point, without spin. A learned potential proposes how the ions follow a strain or a field, and directions in which it slides are pinned. That can leave one cell's modulus a fifth too high. The moduli are Voigt's averages, an upper bound. Neighbours are counted within 0.4 Å of the sum of their covalent radii but not across four-membered rings, and their means are over the atoms. The mean bond length averages each kind of bond's median. The formation energy is from the elements' crystals and molecules, with no correction. The electrons' responses are plain r²SCAN's. The spectrum is of independent electrons on a finer mesh, with the empty bands raised by HSE06's shift. Tauc's line is fitted where α is 100,000 to 400,000 per cm. The index is at 1550 nm, from that spectrum alone. The index leaves out the defects' absorption, below the Tauc gap or under 0.25 eV in r²SCAN. A nearly gapless cell's index can be a fifth from the others'.", "check_against_measurements": {"summary": "Against measurements on chalcogenide films and glasses, this method's mean error, and its root-mean-square error in a change, were: density 3% low and 4% (32 cases, and 1 with no value); Young's modulus 14% low and 20% (32 cases); index 7% high and 11% (18 cases); dielectric constant κ 4% high and 24% (8 cases, and 2 with no value); Tauc gap 22% low and 29% (27 cases). Over amorphous materials of all sorts, they were 1% high and 2% for 50 bond lengths, and 1% high and 13% for 53 coordination numbers. Between like materials the Tauc gap did no better than predicting no change. There were too few cases to judge dielectric constant κ. No formation energy or thermal conductivity was compared.", "properties": {"density": {"bar": "met", "least_change_taken_as_resolved": "10%"}, "Young's modulus": {"bar": "missed, with an error in a change of 20%, against a bar of 13% and 44% for predicting no change", "least_change_taken_as_resolved": "22%"}, "refractive index": {"bar": "missed, with an error in a change of 11%, against a bar of 3.5% and 22% for predicting no change", "least_change_taken_as_resolved": "13%"}, "mean bond length": {"bar": "missed, with an error in a change of 2.7% among films, against a bar of 2% and 22% for predicting no change", "least_change_taken_as_resolved": "4%"}, "mean coordination number": {"bar": "missed, with an error in a change of 13% (15% among films), against a bar of 10% and 69% for predicting no change", "least_change_taken_as_resolved": "17%"}}, "failed": {"Tauc gap, between like materials": "an error in a change of 29%, against a bar of 9% and 24% for predicting no change"}}, "atoms_in_the_cell": {"Ge": 38, "Se": 62}, "density_g_per_cm3": 4.339, "youngs_modulus_gpa": 19.223, "mean_coordination": 2.72, "mean_bond_length_angstrom": 2.395, "formation_energy_ev_per_atom": -0.188, "bulk_modulus_gpa": 15.033, "shear_modulus_gpa": 7.469, "failures": [], "structure_from_the_learned_potential": {"cubic_cell_side_angstrom": 14.236, "positions_angstrom": {"Ge": [[14.068, 5.704, 6.036], [9.916, 3.588, 1.957], [3.76, 12.02, 7.738], [12.074, 9.716, 11.564], [2.834, 13.219, 1.485], [8.617, 0.847, 12.357], [2.34, 13.719, 5.054], [5.2, 1.32, 2.978], [12.033, 5.915, 11.855], [1.539, 2.929, 3.955], [5.787, 8.018, 13.755], [0.45, 7.691, 12.796], [7.006, 4.134, 4.886], [9.426, 1.575, 4.862], [0.09, 11.502, 13.985], [10.919, 10.109, 4.605], [7.641, 8.203, 5.702], [5.138, 6.49, 10.819], [10.643, 12.571, 13.561], [1.392, 8.967, 5.798], [13.391, 3.95, 0.569], [11.695, 10.756, 8.078], [8.279, 11.786, 6.21], [6.49, 1.429, 9.781], [11.005, 6.967, 3.352], [3.002, 9.675, 1.098], [1.718, 6.337, 2.489], [7.459, 6.982, 1.838], [5.069, 8.734, 8.043], [2.848, 1.008, 9.866], [13.659, 1.64, 2.871], [9.222, 13.59, 8.838], [11.319, 3.214, 7.322], [0.473, 12.906, 8.485], [2.989, 6.197, 7.602], [8.361, 0.068, 1.694], [9.878, 3.793, 9.902], [3.967, 3.746, 10.707]], "Se": [[7.106, 7.518, 7.943], [14.196, 5.976, 11.0], [1.736, 10.868, 8.39], [1.892, 12.985, 13.581], [12.086, 7.956, 13.238], [5.574, 10.927, 8.773], [12.438, 4.13, 2.726], [10.094, 10.926, 11.899], [1.058, 13.312, 3.098], [6.394, 3.306, 2.608], [3.081, 4.501, 2.993], [0.818, 5.759, 0.265], [5.877, 5.837, 0.489], [7.447, 13.555, 10.832], [3.47, 7.967, 2.647], [3.599, 1.59, 4.889], [3.859, 11.928, 5.356], [9.653, 6.354, 1.29], [0.704, 7.335, 7.62], [3.912, 8.095, 6.042], [11.27, 9.306, 2.479], [9.439, 4.145, 4.379], [6.874, 7.858, 11.617], [6.619, 6.632, 4.121], [12.379, 12.843, 8.949], [10.405, 0.881, 2.594], [0.656, 0.118, 6.599], [3.711, 9.042, 13.155], [12.201, 8.827, 9.37], [8.675, 12.233, 0.592], [0.199, 1.885, 0.497], [11.843, 5.488, 6.734], [0.052, 7.157, 4.076], [14.158, 10.804, 11.73], [9.242, 10.969, 8.324], [0.644, 9.792, 1.298], [11.945, 2.693, 9.595], [7.49, 1.581, 0.073], [12.862, 10.357, 6.006], [1.191, 3.812, 6.225], [6.693, 13.729, 3.343], [8.978, 3.623, 7.726], [7.03, 9.221, 1.127], [10.106, 6.084, 10.475], [6.739, 10.298, 5.084], [4.368, 11.467, 1.924], [5.671, 4.689, 9.338], [4.264, 0.11, 8.194], [11.568, 4.08, 13.262], [8.124, 2.988, 11.38], [11.726, 1.49, 5.84], [3.515, 7.849, 9.656], [3.843, 1.074, 1.066], [12.444, 12.405, 0.85], [10.924, 0.453, 12.519], [2.03, 3.205, 9.502], [3.688, 5.391, 12.363], [7.476, 13.822, 7.068], [4.562, 1.564, 11.596], [1.036, 13.947, 10.56], [9.966, 12.277, 4.65], [9.998, 8.243, 5.87]]}}, "structure_relaxed_by_dft": {"cubic_cell_side_angstrom": 14.309, "positions_angstrom": {"Ge": [[13.742, 5.57, 6.067], [9.707, 3.636, 2.004], [3.767, 12.13, 7.78], [12.172, 9.533, 11.849], [2.786, 13.366, 1.421], [8.56, 0.694, 12.625], [2.226, 13.857, 5.065], [5.018, 1.422, 3.033], [12.037, 5.758, 11.858], [1.476, 3.306, 3.959], [5.949, 8.154, 13.674], [0.607, 6.996, 12.74], [6.816, 4.335, 4.805], [9.149, 1.641, 5.026], [0.092, 11.478, 14.138], [11.653, 10.145, 4.821], [8.448, 8.295, 5.523], [5.25, 6.865, 10.646], [10.626, 12.415, 13.957], [0.718, 8.369, 4.72], [13.282, 3.761, 0.414], [11.95, 10.743, 8.138], [8.88, 11.845, 6.459], [6.675, 1.423, 9.902], [10.481, 7.126, 3.935], [3.195, 9.784, 1.009], [1.804, 7.063, 2.615], [7.449, 6.84, 1.76], [5.296, 8.815, 7.689], [2.99, 1.24, 9.696], [13.624, 1.739, 2.936], [9.499, 13.588, 9.191], [11.167, 3.15, 7.511], [0.431, 13.183, 8.646], [3.22, 6.275, 6.615], [8.214, 14.285, 1.896], [9.744, 3.724, 10.088], [4.258, 4.007, 10.497]], "Se": [[7.367, 7.696, 7.769], [14.094, 5.56, 10.835], [1.813, 11.248, 8.782], [1.782, 13.054, 13.626], [12.377, 7.641, 13.398], [5.719, 11.038, 8.461], [12.249, 3.939, 2.582], [10.148, 10.672, 12.405], [1.024, 13.451, 3.05], [6.055, 3.44, 2.574], [2.898, 5.335, 4.09], [0.823, 5.188, 0.209], [6.029, 5.876, 0.094], [7.409, 13.591, 11.051], [4.007, 8.102, 2.379], [3.442, 1.715, 4.938], [3.702, 12.061, 5.387], [9.737, 6.294, 1.497], [0.879, 7.252, 7.033], [4.0, 8.535, 5.76], [10.899, 9.269, 2.783], [9.305, 4.173, 4.44], [6.961, 8.233, 11.502], [6.497, 6.648, 3.92], [12.542, 13.087, 9.33], [10.186, 0.806, 2.846], [0.401, 14.29, 6.506], [3.94, 9.316, 13.098], [12.1, 8.716, 9.709], [8.642, 12.154, 0.931], [14.067, 1.549, 0.548], [11.771, 5.455, 7.339], [13.288, 6.691, 4.008], [14.156, 10.793, 11.915], [9.449, 11.077, 8.693], [0.821, 9.769, 1.294], [11.691, 2.435, 9.772], [7.314, 1.386, 0.197], [13.986, 10.516, 5.073], [0.373, 3.419, 6.149], [6.486, 13.899, 3.554], [8.815, 3.571, 7.911], [7.282, 9.129, 1.051], [10.031, 6.027, 10.608], [7.502, 10.558, 5.07], [4.382, 11.697, 1.859], [6.129, 4.986, 9.436], [4.381, 0.122, 8.142], [11.425, 3.949, 13.257], [8.079, 2.885, 11.659], [11.513, 1.544, 5.892], [3.703, 7.962, 9.274], [3.683, 1.21, 1.098], [12.501, 12.189, 1.084], [10.851, 0.259, 12.928], [2.654, 3.447, 8.863], [3.692, 5.678, 12.073], [8.005, 13.921, 7.209], [4.588, 1.808, 11.512], [0.991, 0.358, 10.446], [10.914, 12.362, 5.326], [10.899, 8.685, 6.523]]}}, "run_times": ["melt and quench on a learned NEP in LAMMPS, and an anneal on PET-MAD-S 1.6, 6 runs (100 atoms): 821 to 847 s each on 4 vCPUs (AMD EPYC).", "r²SCAN+rVV10 relaxation in VASP, 6 runs (100 atoms): 348 to 2,432 s each on 16 vCPUs (AMD EPYC, Intel Xeon).", "r²SCAN response to a field in VASP, 4 runs (100 atoms): 1,150 to 2,732 s each on 16 vCPUs (AMD EPYC, Intel Xeon).", "r²SCAN+rVV10 force constants in VASP, 4 runs (100 atoms): 336 to 607 s each on 16 vCPUs (AMD EPYC).", "r²SCAN+rVV10 elastic constants in VASP, 6 runs (100 atoms): 732 to 1,414 s each on 16 vCPUs (AMD EPYC, Intel Xeon).", "HSE06 levels in VASP, 4 runs (100 atoms): 154 to 227 s each on 16 vCPUs (AMD EPYC, Intel Xeon).", "r²SCAN optical spectrum in VASP, 4 runs (100 atoms): 423 to 670 s each on 16 vCPUs (AMD EPYC, Intel Xeon)."]}